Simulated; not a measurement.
{"formula": "CaPdF6", "space_group": "R-3m", "property": "refractive index and optical absorption", "method": {"name": "r²SCAN by independent particles, moved to HSE06's gap, without excitons, local fields, phonons or spin–orbit coupling", "program": "dft", "known_error": "In our tests on 54 crystals with direct gaps over 1.2 eV, it missed the refractive index measured below the gap by 3% on average, while Abbe numbers were about a quarter too high, and absorption near the edge was often only half the measured."}, "notes": ["If this gap lies between the filled and the empty d levels of Pd, excitations within that shell can absorb light far below it.", "The onsets share the error of HSE06's gap. We have no test on such crystals, and in our tests on nine compounds of Pd, Pt or Ir without moments, none an oxide, fluoride or chloride, HSE06 missed the measured gap by 0.3 eV on average, either way.", "Coordinates of k are in the reciprocal axes of the conventional cell.", "The remaining notes are on the crystal's structure and ground state.", "In our tests on compounds of Rh, Ir, Pd, Pt or Au with oxygen or a halogen, the gap in r²SCAN was typically 30 to 50% narrower than HSE06's, which may itself be too wide."], "caution": "The crystal's structure or ground state is in some doubt; see the notes after the results.", "values": {"refractive_index_at_long_wavelengths": 1.77, "electronic_permittivity": 3.14, "refractive_index_at_589_nm": 1.81, "refractive_index_at_589_nm_by_polarisation": {"across c": 1.76, "along c": 1.91}, "birefringence_at_long_wavelengths": 0.134, "birefringence_at_589_nm": 0.147, "abbe_number": 27, "onset_of_direct_absorption_at_1_per_μm_eV": 4.48, "onset_above_band_gap_eV": 0.33, "onset_of_direct_absorption_at_10_per_μm_eV": 5.75, "direct_absorption_at_589_nm_per_μm": 0, "efficiency_of_an_ideal_solar_cell_0.5_μm_thick_by_direct_absorption_percent": 0.0}, "structure": {"cell": {"a": 7.059, "c": 6.781}, "sites": [["Ca", "3a", 0, 0, 0], ["Pd", "3b", 0, 0, 0.5], ["F", "18h", 0.1202, 0.8798, 0.6795]], "relaxed_in": "r²SCAN", "starting_structure": "a calculated one from the Alexandria database"}, "ground_state": {"method": "r²SCAN", "program": "dft", "energy_above_hull_meV_per_atom": 48, "magnetic_order": "none"}, "notes_on_the_results": {"notes": ["Every transition is moved up by 1.78 eV, which makes the least direct gap 4.29 eV, as in HSE06. The band gap in HSE06 is 4.15 eV, and without phonons nothing is absorbed between the two.", "The transition across r²SCAN's least direct gap, at a point near k = (0.11, 0.79, 0.39), is forbidden or nearly so: its Kane energy 2|p|²/m is under 0.01 eV. The first transition at that point whose mean Kane energy is 1 eV or more lies 1.88 eV higher.", "The polarisations' onsets lie close together: their spread, from where one reaches 1 per μm to where all do, is 0.04 eV.", "Up to 11 eV, the mean ε₂, smoothed by 0.1 eV, has peaks of 0.61 at 4.9 eV and 7.9 at 6.3 eV.", "The remaining notes are on the crystal's structure and ground state.", "The crystal lies 48 meV per atom above another structure of this formula, a measured one (COD 1537399) in space group R-3."]}, "run_times": {"this_property": ["HSE06 single point with band energies (8 atoms, 5×5×5 k-mesh, bands at 5 k-points): 13 s on 16 vCPUs (AMD EPYC).", "r²SCAN single point with independent-particle optics (8 atoms, 160 k-points, 68 bands, k·p interpolation between the k-points): 20 s on 4 vCPUs (AMD EPYC).", "r²SCAN single point with independent-particle optics (8 atoms, 160 k-points, 1 k-point for the optics, 23 empty bands): 6 s on 4 vCPUs (AMD EPYC).", "Together these used 5.2 vCPU-minutes."]}}